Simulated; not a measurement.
{"material": "Rh₂Sn on ZnO(000-1)", "family": "contacts to zinc oxide and gallium oxide", "design": {"semiconductor": "ZnO", "face": "(000-1)", "contact": "Rh2Sn"}, "name": "Rh₂Sn on ZnO(000-1)", "semiconductor": "ZnO", "semiconductor_face": "(000-1)", "contact": "Rh2Sn", "contact_structure": "relaxed from COD 1522864", "contact_space_group": "Pnma", "spin": "none, so any magnetic order is left out", "terminating_element": null, "segregated_element": null, "method": "Periodic cells of alternating semiconductor and contact, each with two interfaces and its own orientation of the contact, which takes the strain. The learned potential PET-MAD chose each cell's endings and arrangement. Our DFT code then relaxed all but the semiconductor's middle in r²SCAN (PAW, 480 eV). A barrier joins r²SCAN's Fermi level to the bulk's HSE06 band edges through the electrostatic potential in that middle, with spin–orbit coupling in the valence edge. It is the named face's, and the interface energy is the mean of that face's and the opposite one's. The interface energy is against the bulk semiconductor and the strained contact, whose strain energy is the learned potential's, at the chemical potentials given, which are in the middle of any range that is left free, and against the pure element for any added atoms. That with no reservoir has each cell at the potentials that favour it least, of those that the two crystals allow. A relaxation has settled once its forces are under 0.12 eV/Å and the next step promises under 0.03 eV, or once they are under 0.35 eV/Å and two steps have gained under 0.03 eV.", "check_against_measurements": {"summary": "This method failed its comparison with measurements on such contacts. Against published electron barriers of 28 contacts on ZnO and β-Ga₂O₃, it was 0.57 eV off (root mean square), and 0.28 eV too low on average. The difference between two contacts was 0.75 eV off, which is worse than the 0.25 eV of predicting none, as it makes barriers vary with the metal far more than measured ones do. Compounds and interface energies are unchecked. That comparison came before the search was made to favour stoichiometric faces, and a rerun of most of its cases was still worse than predicting none. The calculated gaps of ZnO and β-Ga₂O₃ are only 2.50 and 4.19 eV, against a measured 3.35 (as quoted in Allen's thesis, University of Canterbury, 2008) and 4.88 (as quoted by Mock et al., Physical Review B 96, 245205, 2017), so hole barriers are probably too low. So these values are this method's, and aren't known to be a real contact's.", "properties": {}}, "notes": ["on this polar face the barrier is rough, as the potential's slope in the semiconductor's middle is followed in a straight line to the face", "every interface is clean and at 0 K; the search lets the outer 3 to 4 Å of each crystal mix, which for a reactive metal can take up most or all of the contact, as that may be only 11 Å thick", "the search is short and can miss the lowest arrangement, and the barriers have no image lowering or band bending", "the k-mesh is shifted to leave out the zone's centre, so states at a band's very edge aren't sampled; a negative barrier means that the Fermi level lies in the band, and its size is rough", "VASP supplied the band edges' small steps from the k-mesh to the true extrema, and the spin–orbit shift", "in choosing the cells, any more or less O than a stoichiometric face has was priced at whichever end of the semiconductor's range of chemical potentials favours it least", "the search could add or remove outer atoms, so the element that meets the contact needn't be the one that usually ends this face"], "caution": "Some of these results are doubtful; see the notes after them.", "electron_barrier_eV": 0.43, "hole_barrier_eV": 2.07, "hse06_band_gap_eV": 2.5, "interface_energy_J_per_m2": 1.3, "interface_energy_with_no_reservoir_J_per_m2": 1.55, "values_are": "means over the cells", "cells_without_a_result": 0, "barrier_standard_error_eV": 0.21, "barrier_standard_error_is": "from these cells' scatter", "chemical_potentials_against_the_elements_eV": {"Zn": -1.64, "O": -1.64, "Rh": -0.31, "Sn": -0.62}, "cells": [{"contact_face": "(001)", "contact_strains_percent": [2.2, 1.1], "area_angstrom2": 72.7, "formula": "O72Rh40Sn24Zn72", "electron_barrier_eV": 0.64, "hole_barrier_eV": 1.86, "interface_energy_J_per_m2": 1.28, "rough_electron_barrier_at_the_opposite_face_eV": -0.41, "k_mesh": [6, 2, 1], "largest_force_eV_per_angstrom": 0.1, "relaxation_settled": true, "thickest_mixed_layer_angstrom": 0.0, "contact_atoms": 64, "contact_atoms_over_3.6_angstrom_from_the_semiconductors": 51, "structure_from_the_learned_potential": {"lattice_angstrom": [[4.858, 2.805, 0.0], [-6.478, 11.219, 0.0], [-1.361, 3.556, 38.927]], "species": ["Rh", "Rh", "Rh", "Rh", "Rh", "Rh", "Sn", "Sn", "Sn", "Rh", "Rh", "Rh", "Sn", "Rh", "Rh", "Sn", "Sn", "Zn", "Zn", "Zn", "Zn", "Zn", "Zn", "Zn", "Zn", "O", "O", "O", "O", "O", "O", "O", "O", "Zn", "Zn", "Zn", "Zn", "Zn", "Zn", "Zn", "Zn", "O", "O", "O", "O", "O", "O", "O", "O", "Zn", "Zn", "Zn", "Zn", "Zn", "Zn", "Zn", "Zn", "O", "O", "O", "O", "O", "O", "O", "O", "Zn", "Zn", "Zn", "Zn", "Zn", "Zn", "Zn", "Zn", "O", "O", "O", "O", "O", "O", "O", "O", "Zn", "Zn", "Zn", "Zn", "Zn", "Zn", "Zn", "Zn", "O", "O", "O", "O", "O", "O", "O", "O", "Zn", "Zn", "Zn", "Zn", "Zn", "Zn", "Zn", "Zn", "O", "O", "O", "O", "O", "O", "O", "O", "Zn", "Zn", "Zn", "Zn", "Zn", "Zn", "Zn", "Zn", "O", "O", "O", "O", "O", "O", "O", "O", "Zn", "Zn", "Zn", "Zn", "Zn", "Zn", "Zn", "Zn", "O", "O", "O", "O", "O", "O", "O", "O", "Zn", "Zn", "Zn", "Zn", "Zn", "Zn", "Zn", "Zn", "O", "O", "O", "O", "O", "O", "O", "O", "Sn", "Sn", "Sn", "Rh", "Rh", "Rh", "Rh", "Rh", "Sn", "Sn", "Sn", "Rh", "Rh", "Rh", "Rh", "Rh", "Rh", "Sn", "Sn", "Sn", "Rh", "Rh", "Rh", "Rh", "Rh", "Rh", "Sn", "Sn", "Sn", "Rh", "Rh", "Rh", "Rh", "Rh", "Rh", "Sn", "Sn", "Sn", "Rh", "Rh", "Rh", "Rh", "Rh", "Rh", "Sn", "Sn", "Sn"], "cartesian_positions_angstrom": [[-0.011, 4.35, -15.902], [-4.329, 11.838, -15.904], [-2.303, 8.016, -15.723], [-1.875, 13.289, -15.565], [2.474, 5.749, -15.566], [0.162, 9.44, -15.407], [-2.476, 5.501, -14.432], [-4.568, 9.127, -14.425], [-0.203, 1.751, -14.474], [-2.33, 10.698, -14.283], [0.002, 6.65, -14.274], [2.061, 3.054, -14.336], [-1.228, 8.64, -13.29], [-0.737, 4.016, -13.174], [-4.984, 11.376, -13.172], [-2.629, 12.952, -13.043], [1.807, 5.263, -13.044], [-0.071, 5.535, -10.952], [-3.348, 11.212, -10.945], [-6.382, 11.273, -10.855], [-1.535, 2.875, -10.85], [-1.62, 8.423, -10.729], [1.662, 2.839, -10.672], [-0.047, 11.282, -10.485], [1.639, 8.359, -10.476], [3.297, 3.783, -10.169], [-1.601, 6.542, -10.139], [-3.239, 9.38, -10.139], [-1.705, 12.14, -10.13], [1.553, 6.493, -10.13], [0.029, 9.378, -10.111], [0.042, 3.738, -10.051], [1.628, 0.988, -10.048], [3.262, 3.759, -8.166], [-1.67, 12.182, -8.131], [1.613, 6.495, -8.131], [0.011, 3.741, -8.077], [1.62, 0.953, -8.076], [-3.235, 9.387, -8.114], [-1.59, 6.538, -8.113], [-0.002, 9.356, -8.066], [1.628, 8.402, -7.561], [-0.012, 11.244, -7.558], [1.652, 2.83, -7.506], [-1.629, 8.416, -7.538], [-1.617, 2.807, -7.511], [-0.003, 0.011, -7.51], [-3.244, 11.225, -7.485], [-0.003, 5.612, -7.484], [-0.005, 11.229, -5.541], [-3.24, 11.224, -5.497], [1.622, 8.41, -5.542], [-1.624, 8.415, -5.523], [3.239, 5.608, -5.521], [0.001, 5.611, -5.497], [-0.004, 0.006, -5.52], [1.629, 2.813, -5.518], [-1.614, 12.158, -4.916], [1.617, 0.942, -4.914], [0.002, 9.354, -4.939], [-3.242, 9.345, -4.921], [1.622, 6.553, -4.916], [-1.628, 6.549, -4.921], [3.243, 3.746, -4.909], [0.001, 3.74, -4.914], [-1.619, 12.154, -2.929], [1.619, 0.935, -2.929], [0.0, 9.35, -2.929], [-3.239, 9.35, -2.929], [1.619, 6.545, -2.929], [-1.619, 6.545, -2.929], [3.239, 3.74, -2.929], [0.0, 3.74, -2.929], [0.0, 11.219, -2.296], [-3.239, 11.219, -2.296], [1.619, 8.415, -2.296], [-1.619, 8.415, -2.296], [3.239, 5.61, -2.296], [0.0, 5.61, -2.296], [0.0, 0.0, -2.296], [1.619, 2.805, -2.296], [0.0, 11.219, -0.316], [-3.239, 11.219, -0.316], [1.619, 8.415, -0.316], [-1.619, 8.415, -0.316], [3.239, 5.61, -0.316], [0.0, 5.61, -0.316], [0.0, 0.0, -0.316], [1.619, 2.805, -0.316], [-1.619, 12.154, 0.316], [1.619, 0.935, 0.316], [0.0, 9.35, 0.316], [-3.239, 9.35, 0.316], [1.619, 6.545, 0.316], [-1.619, 6.545, 0.316], [3.239, 3.74, 0.316], [0.0, 3.74, 0.316], [-1.619, 12.154, 2.296], [1.619, 0.935, 2.296], [0.0, 9.35, 2.296], [-3.239, 9.35, 2.296], [1.619, 6.545, 2.296], [-1.619, 6.545, 2.296], [3.239, 3.74, 2.296], [0.0, 3.74, 2.296], [0.0, 11.219, 2.929], [-3.239, 11.219, 2.929], [1.619, 8.415, 2.929], [-1.619, 8.415, 2.929], [3.239, 5.61, 2.929], [0.0, 5.61, 2.929], [0.0, 0.0, 2.929], [1.619, 2.805, 2.929], [-0.002, 11.214, 4.89], [-3.242, 11.223, 4.909], [1.622, 8.402, 4.905], [-1.615, 8.405, 4.909], [3.234, 5.604, 4.918], [-0.002, 5.596, 4.905], [-0.007, 0.004, 4.904], [1.609, 2.806, 4.904], [-1.612, 12.156, 5.521], [1.613, 0.938, 5.534], [0.006, 9.35, 5.523], [-3.242, 9.345, 5.512], [1.609, 6.537, 5.546], [-1.618, 6.534, 5.537], [3.229, 3.731, 5.546], [-0.004, 3.735, 5.559], [-1.576, 12.163, 7.49], [0.032, 9.371, 7.492], [1.601, 0.944, 7.51], [-1.616, 6.516, 7.514], [-0.009, 3.728, 7.544], [-3.263, 9.328, 7.478], [1.585, 6.529, 7.526], [3.214, 3.709, 7.526], [-3.222, 11.222, 8.044], [-1.606, 8.42, 8.054], [3.219, 5.593, 8.112], [-6.48, 11.215, 8.143], [-3.241, 5.601, 8.144], [1.597, 2.788, 8.207], [-0.022, 5.59, 8.207], [0.003, 11.215, 8.193], [-3.099, 11.183, 9.972], [-1.583, 8.545, 9.985], [3.102, 5.523, 10.076], [1.616, 8.328, 10.129], [4.793, 2.834, 10.128], [1.658, 2.763, 10.205], [-0.009, 5.646, 10.205], [-4.8, 8.437, 10.217], [-3.187, 9.382, 10.72], [1.606, 6.517, 10.749], [3.218, 3.73, 10.748], [-1.674, 6.651, 10.706], [-4.784, 12.04, 10.708], [-1.602, 12.178, 10.742], [0.034, 9.337, 10.749], [-0.059, 3.694, 10.782], [-4.384, 11.191, 12.622], [-2.193, 7.39, 12.633], [-0.487, 3.433, 12.793], [-1.899, 12.555, 12.83], [0.228, 8.875, 12.834], [-3.838, 8.978, 13.928], [0.52, 1.467, 14.041], [-1.685, 5.283, 14.049], [0.886, 6.653, 14.057], [2.99, 3.015, 14.059], [-1.329, 10.43, 14.147], [0.776, 4.16, 15.068], [-1.363, 7.9, 15.173], [-3.534, 11.658, 15.169], [3.164, 5.54, 15.416], [1.047, 9.291, 15.474], [-1.125, 13.053, 15.471], [0.51, 1.536, 16.614], [-1.635, 5.25, 16.622], [-3.786, 9.008, 16.531], [2.841, 2.889, 16.72], [0.707, 6.587, 16.718], [-1.451, 10.352, 16.769], [0.109, 3.778, 17.873], [-2.115, 7.496, 17.861], [-4.264, 11.213, 17.853], [2.409, 5.107, 18.064], [0.224, 8.805, 18.067], [-1.951, 12.581, 18.06], [-0.278, 1.068, 19.123], [-2.438, 4.792, 19.131], [-4.596, 8.539, 19.097], [2.175, 2.444, 19.473], [-0.014, 6.212, 19.465], [-2.172, 9.959, 19.473], [-0.036, 3.654, 20.492], [-2.234, 7.449, 20.493], [-4.365, 11.165, 20.491], [2.503, 5.105, 20.701], [0.293, 8.936, 20.699], [-1.813, 12.633, 20.69], [0.42, 1.427, 21.86], [-1.673, 5.24, 21.802], [-3.939, 8.955, 21.85], [2.958, 2.872, 22.047], [0.851, 6.706, 21.978], [-1.418, 10.433, 22.054]]}, "structure_relaxed_in_r2scan": {"lattice_angstrom": [[4.858, 2.805, 0.0], [-6.478, 11.219, 0.0], [-1.414, 3.524, 38.988]], "species": ["Rh", "Rh", "Rh", "Rh", "Rh", "Rh", "Sn", "Sn", "Sn", "Rh", "Rh", "Rh", "Sn", "Rh", "Rh", "Sn", "Sn", "Zn", "Zn", "Zn", "Zn", "Zn", "Zn", "Zn", "Zn", "O", "O", "O", "O", "O", "O", "O", "O", "Zn", "Zn", "Zn", "Zn", "Zn", "Zn", "Zn", "Zn", "O", "O", "O", "O", "O", "O", "O", "O", "Zn", "Zn", "Zn", "Zn", "Zn", "Zn", "Zn", "Zn", "O", "O", "O", "O", "O", "O", "O", "O", "Zn", "Zn", "Zn", "Zn", "Zn", "Zn", "Zn", "Zn", "O", "O", "O", "O", "O", "O", "O", "O", "Zn", "Zn", "Zn", "Zn", "Zn", "Zn", "Zn", "Zn", "O", "O", "O", "O", "O", "O", "O", "O", "Zn", "Zn", "Zn", "Zn", "Zn", "Zn", "Zn", "Zn", "O", "O", "O", "O", "O", "O", "O", "O", "Zn", "Zn", "Zn", "Zn", "Zn", "Zn", "Zn", "Zn", "O", "O", "O", "O", "O", "O", "O", "O", "Zn", "Zn", "Zn", "Zn", "Zn", "Zn", "Zn", "Zn", "O", "O", "O", "O", "O", "O", "O", "O", "Zn", "Zn", "Zn", "Zn", "Zn", "Zn", "Zn", "Zn", "O", "O", "O", "O", "O", "O", "O", "O", "Sn", "Sn", "Sn", "Rh", "Rh", "Rh", "Rh", "Rh", "Sn", "Sn", "Sn", "Rh", "Rh", "Rh", "Rh", "Rh", "Rh", "Sn", "Sn", "Sn", "Rh", "Rh", "Rh", "Rh", "Rh", "Rh", "Sn", "Sn", "Sn", "Rh", "Rh", "Rh", "Rh", "Rh", "Rh", "Sn", "Sn", "Sn", "Rh", "Rh", "Rh", "Rh", "Rh", "Rh", "Sn", "Sn", "Sn"], "cartesian_positions_angstrom": [[0.018, 4.362, -15.963], [-4.308, 11.853, -15.965], [-2.271, 8.034, -15.809], [-1.866, 13.321, -15.547], [2.511, 5.744, -15.552], [0.192, 9.455, -15.45], [-2.471, 5.498, -14.506], [-4.571, 9.125, -14.492], [-0.199, 1.75, -14.446], [-2.331, 10.644, -14.381], [-0.04, 6.68, -14.379], [2.062, 3.058, -14.34], [-1.152, 8.683, -13.285], [-0.742, 4.054, -13.22], [-4.954, 11.352, -13.216], [-2.629, 12.89, -13.063], [1.755, 5.296, -13.066], [-0.079, 5.503, -10.949], [-3.376, 11.208, -10.946], [-6.381, 11.265, -10.9], [-1.534, 2.87, -10.899], [-1.606, 8.424, -10.733], [1.658, 2.83, -10.738], [-0.05, 11.28, -10.427], [1.643, 8.347, -10.425], [3.295, 3.775, -10.196], [-1.597, 6.538, -10.135], [-3.235, 9.374, -10.134], [-1.719, 12.129, -10.124], [1.547, 6.477, -10.125], [0.039, 9.376, -10.085], [0.034, 3.709, -10.06], [1.605, 0.986, -10.059], [3.257, 3.752, -8.212], [-1.689, 12.189, -8.138], [1.613, 6.471, -8.139], [0.008, 3.725, -8.102], [1.608, 0.954, -8.101], [-3.231, 9.39, -8.117], [-1.582, 6.534, -8.118], [-0.002, 9.351, -8.053], [1.631, 8.389, -7.555], [-0.019, 11.247, -7.554], [1.654, 2.828, -7.505], [-1.631, 8.41, -7.523], [-1.617, 2.792, -7.507], [-0.013, 0.012, -7.507], [-3.256, 11.224, -7.477], [-0.006, 5.596, -7.478], [-0.006, 11.232, -5.544], [-3.243, 11.227, -5.5], [1.626, 8.405, -5.545], [-1.623, 8.414, -5.519], [3.242, 5.602, -5.528], [0.003, 5.604, -5.5], [-0.006, 0.009, -5.528], [1.632, 2.814, -5.528], [-1.615, 12.158, -4.913], [1.614, 0.942, -4.91], [0.005, 9.354, -4.937], [-3.242, 9.346, -4.918], [1.624, 6.549, -4.913], [-1.626, 6.546, -4.918], [3.242, 3.743, -4.901], [0.002, 3.734, -4.91], [-1.619, 12.154, -2.929], [1.619, 0.935, -2.929], [0.0, 9.35, -2.929], [-3.239, 9.35, -2.929], [1.619, 6.545, -2.929], [-1.619, 6.545, -2.929], [3.239, 3.74, -2.929], [0.0, 3.74, -2.929], [0.0, 11.219, -2.296], [-3.239, 11.219, -2.296], [1.619, 8.415, -2.296], [-1.619, 8.415, -2.296], [3.239, 5.61, -2.296], [0.0, 5.61, -2.296], [0.0, 0.0, -2.296], [1.619, 2.805, -2.296], [0.0, 11.219, -0.316], [-3.239, 11.219, -0.316], [1.619, 8.415, -0.316], [-1.619, 8.415, -0.316], [3.239, 5.61, -0.316], [0.0, 5.61, -0.316], [0.0, 0.0, -0.316], [1.619, 2.805, -0.316], [-1.619, 12.154, 0.316], [1.619, 0.935, 0.316], [0.0, 9.35, 0.316], [-3.239, 9.35, 0.316], [1.619, 6.545, 0.316], [-1.619, 6.545, 0.316], [3.239, 3.74, 0.316], [0.0, 3.74, 0.316], [-1.619, 12.154, 2.296], [1.619, 0.935, 2.296], [0.0, 9.35, 2.296], [-3.239, 9.35, 2.296], [1.619, 6.545, 2.296], [-1.619, 6.545, 2.296], [3.239, 3.74, 2.296], [0.0, 3.74, 2.296], [0.0, 11.219, 2.929], [-3.239, 11.219, 2.929], [1.619, 8.415, 2.929], [-1.619, 8.415, 2.929], [3.239, 5.61, 2.929], [0.0, 5.61, 2.929], [0.0, 0.0, 2.929], [1.619, 2.805, 2.929], [0.001, 11.218, 4.892], [-3.24, 11.225, 4.913], [1.625, 8.402, 4.908], [-1.614, 8.408, 4.912], [3.236, 5.607, 4.923], [0.001, 5.599, 4.908], [-0.008, 0.01, 4.907], [1.612, 2.81, 4.907], [-1.61, 12.16, 5.511], [1.614, 0.942, 5.526], [0.01, 9.352, 5.513], [-3.24, 9.346, 5.507], [1.611, 6.537, 5.546], [-1.616, 6.535, 5.529], [3.229, 3.734, 5.546], [-0.002, 3.737, 5.555], [-1.574, 12.169, 7.482], [0.032, 9.374, 7.485], [1.599, 0.95, 7.503], [-1.616, 6.52, 7.508], [-0.009, 3.732, 7.543], [-3.264, 9.331, 7.478], [1.584, 6.53, 7.532], [3.211, 3.713, 7.532], [-3.223, 11.228, 8.023], [-1.605, 8.422, 8.039], [3.222, 5.597, 8.109], [-6.479, 11.218, 8.133], [-3.24, 5.605, 8.133], [1.593, 2.788, 8.207], [-0.027, 5.591, 8.207], [-0.0, 11.216, 8.181], [-3.089, 11.195, 9.949], [-1.576, 8.561, 9.97], [3.109, 5.532, 10.075], [1.62, 8.344, 10.12], [4.804, 2.84, 10.122], [1.662, 2.762, 10.207], [-0.014, 5.66, 10.206], [-4.803, 8.441, 10.215], [-3.188, 9.393, 10.68], [1.607, 6.528, 10.723], [3.223, 3.733, 10.728], [-1.678, 6.674, 10.704], [-4.769, 12.034, 10.705], [-1.604, 12.186, 10.739], [0.037, 9.341, 10.747], [-0.046, 3.708, 10.804], [-4.379, 11.205, 12.612], [-2.179, 7.381, 12.629], [-0.476, 3.442, 12.802], [-1.871, 12.563, 12.859], [0.252, 8.892, 12.864], [-3.829, 8.978, 13.935], [0.469, 1.442, 14.046], [-1.723, 5.257, 14.064], [0.861, 6.651, 14.056], [2.966, 2.991, 14.038], [-1.337, 10.423, 14.153], [0.8, 4.174, 15.034], [-1.353, 7.899, 15.155], [-3.53, 11.67, 15.147], [3.174, 5.554, 15.512], [1.074, 9.297, 15.526], [-1.098, 13.067, 15.521], [0.522, 1.533, 16.609], [-1.644, 5.256, 16.635], [-3.779, 9.004, 16.528], [2.846, 2.884, 16.713], [0.681, 6.592, 16.738], [-1.462, 10.344, 16.776], [0.109, 3.776, 17.871], [-2.085, 7.511, 17.89], [-4.253, 11.219, 17.868], [2.401, 5.106, 18.08], [0.245, 8.824, 18.075], [-1.936, 12.586, 18.062], [-0.292, 1.08, 19.103], [-2.446, 4.783, 19.129], [-4.6, 8.526, 19.077], [2.178, 2.458, 19.495], [-0.005, 6.208, 19.526], [-2.175, 9.957, 19.505], [-0.046, 3.661, 20.5], [-2.23, 7.436, 20.514], [-4.341, 11.188, 20.504], [2.497, 5.109, 20.722], [0.295, 8.921, 20.714], [-1.788, 12.654, 20.686], [0.396, 1.406, 21.837], [-1.672, 5.238, 21.851], [-3.97, 8.952, 21.815], [2.935, 2.862, 22.044], [0.848, 6.698, 22.046], [-1.433, 10.42, 22.046]]}}, {"contact_face": "(011)", "contact_strains_percent": [6.9, 1.1], "area_angstrom2": 54.5, "formula": "O54Rh27Sn16Zn54", "electron_barrier_eV": 0.23, "hole_barrier_eV": 2.27, "interface_energy_J_per_m2": 1.32, "rough_electron_barrier_at_the_opposite_face_eV": 0.41, "k_mesh": [6, 4, 1], "largest_force_eV_per_angstrom": 0.09, "relaxation_settled": true, "thickest_mixed_layer_angstrom": 0.0, "contact_atoms": 43, "contact_atoms_over_3.6_angstrom_from_the_semiconductors": 28, "structure_from_the_learned_potential": {"lattice_angstrom": [[4.858, 2.805, 0.0], [-4.858, 8.415, 0.0], [2.849, -4.517, 37.23]], "species": ["Rh", "Rh", "Rh", "Rh", "Rh", "Rh", "Sn", "Sn", "Sn", "Sn", "Rh", "Rh", "Zn", "Zn", "Zn", "Zn", "Zn", "O", "O", "O", "Zn", "O", "O", "O", "Zn", "Zn", "Zn", "Zn", "Zn", "O", "Zn", "O", "O", "O", "O", "O", "Zn", "Zn", "Zn", "Zn", "Zn", "Zn", "O", "O", "O", "O", "O", "O", "Zn", "Zn", "Zn", "Zn", "Zn", "Zn", "O", "O", "O", "O", "O", "O", "Zn", "Zn", "Zn", "Zn", "Zn", "Zn", "O", "O", "O", "O", "O", "O", "Zn", "Zn", "Zn", "Zn", "Zn", "Zn", "O", "O", "O", "O", "O", "O", "Zn", "Zn", "Zn", "Zn", "Zn", "Zn", "O", "O", "O", "O", "O", "O", "Zn", "Zn", "Zn", "Zn", "Zn", "Zn", "O", "O", "O", "O", "O", "O", "Zn", "Zn", "Zn", "Zn", "Zn", "Zn", "O", "O", "O", "O", "O", "O", "Sn", "Rh", "Sn", "Sn", "Sn", "Rh", "Rh", "Rh", "Rh", "Rh", "Rh", "Rh", "Rh", "Sn", "Sn", "Sn", "Sn", "Rh", "Rh", "Rh", "Rh", "Rh", "Rh", "Rh", "Rh", "Sn", "Sn", "Sn", "Sn", "Rh", "Rh"], "cartesian_positions_angstrom": [[1.808, 1.876, -15.282], [-2.546, 4.987, -15.271], [4.415, 2.911, -15.2], [0.18, 5.996, -15.217], [-0.621, 2.978, -14.075], [-2.223, 7.661, -13.854], [2.044, 4.211, -13.917], [0.262, 8.77, -13.762], [0.719, 0.922, -13.007], [-1.106, 5.387, -13.031], [3.229, 1.993, -12.859], [1.548, 6.593, -12.8], [-1.672, 8.458, -10.96], [-1.567, 2.843, -10.918], [1.682, 2.764, -10.78], [-3.226, 5.64, -10.765], [-0.124, 11.147, -10.64], [1.712, 6.582, -10.074], [-1.61, 6.61, -10.15], [0.055, 3.732, -10.174], [0.089, 5.659, -10.621], [-0.014, 9.278, -10.108], [3.198, 3.836, -10.095], [-3.303, 9.297, -10.076], [0.012, 3.728, -8.164], [-1.624, 6.579, -8.151], [-3.243, 9.342, -8.108], [3.225, 3.77, -8.104], [-0.013, 9.333, -8.111], [0.003, 5.616, -7.564], [1.652, 6.562, -8.066], [4.837, 2.799, -7.523], [-3.226, 5.632, -7.514], [-1.594, 2.826, -7.494], [1.618, 2.808, -7.516], [-1.625, 8.418, -7.49], [-3.236, 5.619, -5.52], [-1.622, 8.416, -5.509], [-1.612, 2.811, -5.506], [-0.002, 5.611, -5.556], [-0.005, 0.0, -5.533], [1.617, 2.807, -5.528], [0.001, 9.354, -4.911], [1.613, 0.939, -4.913], [1.614, 6.548, -4.922], [-1.611, 6.543, -4.914], [3.237, 3.743, -4.913], [0.006, 3.753, -4.913], [0.0, 9.35, -2.929], [1.619, 0.935, -2.929], [1.619, 6.545, -2.929], [-1.619, 6.545, -2.929], [3.239, 3.74, -2.929], [0.0, 3.74, -2.929], [-3.239, 5.61, -2.296], [-1.619, 8.415, -2.296], [-1.619, 2.805, -2.296], [0.0, 5.61, -2.296], [0.0, 0.0, -2.296], [1.619, 2.805, -2.296], [-3.239, 5.61, -0.316], [-1.619, 8.415, -0.316], [-1.619, 2.805, -0.316], [0.0, 5.61, -0.316], [0.0, 0.0, -0.316], [1.619, 2.805, -0.316], [0.0, 9.35, 0.316], [1.619, 0.935, 0.316], [1.619, 6.545, 0.316], [-1.619, 6.545, 0.316], [3.239, 3.74, 0.316], [0.0, 3.74, 0.316], [0.0, 9.35, 2.296], [1.619, 0.935, 2.296], [1.619, 6.545, 2.296], [-1.619, 6.545, 2.296], [3.239, 3.74, 2.296], [0.0, 3.74, 2.296], [-3.239, 5.61, 2.929], [-1.619, 8.415, 2.929], [-1.619, 2.805, 2.929], [0.0, 5.61, 2.929], [0.0, 0.0, 2.929], [1.619, 2.805, 2.929], [-3.234, 5.601, 4.904], [-1.625, 8.405, 4.889], [-1.623, 2.797, 4.901], [0.005, 5.604, 4.9], [-0.017, 0.008, 4.902], [1.62, 2.811, 4.899], [-0.005, 9.348, 5.51], [1.618, 0.937, 5.52], [1.621, 6.536, 5.555], [-1.612, 6.542, 5.538], [3.227, 3.743, 5.576], [-0.004, 3.734, 5.551], [-1.59, 6.55, 7.503], [1.623, 6.524, 7.526], [-3.224, 9.348, 7.473], [-0.018, 3.722, 7.512], [-0.021, 9.342, 7.466], [3.21, 3.75, 7.555], [-3.239, 5.618, 8.078], [4.864, 2.807, 8.094], [1.594, 2.782, 8.187], [-1.624, 8.42, 8.16], [0.005, 5.585, 8.174], [3.237, 5.613, 8.231], [-3.246, 5.722, 10.012], [1.509, 2.715, 10.144], [-4.762, 8.359, 10.028], [-0.006, 5.542, 10.148], [-1.592, 8.429, 10.148], [-1.601, 2.866, 10.214], [-1.606, 6.54, 10.676], [-0.0, 9.367, 10.742], [1.591, 6.625, 10.688], [1.606, 0.874, 10.892], [3.238, 3.684, 10.589], [0.024, 3.727, 10.939], [1.197, 7.281, 12.682], [-1.428, 6.536, 12.808], [3.366, 3.303, 12.608], [-0.014, 3.998, 13.362], [-3.001, 8.62, 13.099], [-0.357, 9.399, 13.106], [2.614, 5.381, 13.872], [1.91, 2.484, 14.586], [-2.323, 5.135, 14.861], [-0.156, 0.607, 14.821], [0.207, 6.279, 14.98], [-0.442, 3.347, 16.055], [-2.164, 7.918, 15.642], [0.251, 9.14, 15.748], [2.157, 4.628, 16.293], [-1.087, 5.808, 17.195], [1.02, 1.217, 17.088], [1.541, 7.107, 17.282], [3.413, 2.339, 17.103], [-3.504, 7.109, 18.18], [0.869, 3.982, 18.473], [-0.889, 8.226, 18.341], [3.601, 5.013, 18.536], [-1.608, 5.103, 19.624], [1.591, 1.413, 19.617], [4.08, 2.501, 19.62], [1.077, 6.33, 19.705], [-2.116, 7.551, 20.642], [-0.203, 3.028, 20.876], [0.551, 8.785, 20.76], [2.295, 4.1, 20.943]]}, "structure_relaxed_in_r2scan": {"lattice_angstrom": [[4.858, 2.805, 0.0], [-4.858, 8.415, 0.0], [2.826, -4.412, 37.225]], "species": ["Rh", "Rh", "Rh", "Rh", "Rh", "Rh", "Sn", "Sn", "Sn", "Sn", "Rh", "Rh", "Zn", "Zn", "Zn", "Zn", "Zn", "O", "O", "O", "Zn", "O", "O", "O", "Zn", "Zn", "Zn", "Zn", "Zn", "O", "Zn", "O", "O", "O", "O", "O", "Zn", "Zn", "Zn", "Zn", "Zn", "Zn", "O", "O", "O", "O", "O", "O", "Zn", "Zn", "Zn", "Zn", "Zn", "Zn", "O", "O", "O", "O", "O", "O", "Zn", "Zn", "Zn", "Zn", "Zn", "Zn", "O", "O", "O", "O", "O", "O", "Zn", "Zn", "Zn", "Zn", "Zn", "Zn", "O", "O", "O", "O", "O", "O", "Zn", "Zn", "Zn", "Zn", "Zn", "Zn", "O", "O", "O", "O", "O", "O", "Zn", "Zn", "Zn", "Zn", "Zn", "Zn", "O", "O", "O", "O", "O", "O", "Zn", "Zn", "Zn", "Zn", "Zn", "Zn", "O", "O", "O", "O", "O", "O", "Sn", "Rh", "Sn", "Sn", "Sn", "Rh", "Rh", "Rh", "Rh", "Rh", "Rh", "Rh", "Rh", "Sn", "Sn", "Sn", "Sn", "Rh", "Rh", "Rh", "Rh", "Rh", "Rh", "Rh", "Rh", "Sn", "Sn", "Sn", "Sn", "Rh", "Rh"], "cartesian_positions_angstrom": [[1.729, 1.914, -15.278], [-2.555, 5.048, -15.305], [4.424, 2.85, -15.236], [0.203, 5.963, -15.263], [-0.661, 2.81, -13.985], [-2.106, 7.574, -13.861], [1.968, 4.178, -13.873], [0.271, 8.808, -13.815], [0.775, 0.774, -13.031], [-1.054, 5.29, -13.067], [3.182, 1.964, -12.892], [1.551, 6.622, -12.881], [-1.677, 8.47, -10.993], [-1.581, 2.868, -10.954], [1.69, 2.763, -10.797], [-3.222, 5.61, -10.772], [-0.151, 11.146, -10.678], [1.721, 6.582, -10.022], [-1.605, 6.609, -10.18], [0.061, 3.746, -10.189], [0.126, 5.686, -10.679], [-0.009, 9.272, -10.114], [3.196, 3.857, -10.097], [-3.316, 9.298, -10.084], [0.008, 3.734, -8.201], [-1.624, 6.581, -8.194], [-3.249, 9.342, -8.131], [3.223, 3.78, -8.127], [-0.013, 9.332, -8.138], [-0.006, 5.616, -7.548], [1.652, 6.562, -8.057], [4.831, 2.798, -7.516], [-3.224, 5.642, -7.501], [-1.585, 2.828, -7.473], [1.615, 2.811, -7.514], [-1.628, 8.418, -7.489], [-3.233, 5.625, -5.528], [-1.621, 8.417, -5.524], [-1.606, 2.813, -5.506], [-0.004, 5.612, -5.563], [-0.005, 0.002, -5.543], [1.618, 2.81, -5.542], [0.001, 9.355, -4.899], [1.613, 0.94, -4.904], [1.615, 6.551, -4.91], [-1.61, 6.547, -4.899], [3.238, 3.742, -4.9], [0.011, 3.755, -4.898], [0.0, 9.35, -2.929], [1.619, 0.935, -2.929], [1.619, 6.545, -2.929], [-1.619, 6.545, -2.929], [3.239, 3.74, -2.929], [0.0, 3.74, -2.929], [-3.239, 5.61, -2.296], [-1.619, 8.415, -2.296], [-1.619, 2.805, -2.296], [0.0, 5.61, -2.296], [0.0, 0.0, -2.296], [1.619, 2.805, -2.296], [-3.239, 5.61, -0.316], [-1.619, 8.415, -0.316], [-1.619, 2.805, -0.316], [0.0, 5.61, -0.316], [0.0, 0.0, -0.316], [1.619, 2.805, -0.316], [0.0, 9.35, 0.316], [1.619, 0.935, 0.316], [1.619, 6.545, 0.316], [-1.619, 6.545, 0.316], [3.239, 3.74, 0.316], [0.0, 3.74, 0.316], [0.0, 9.35, 2.296], [1.619, 0.935, 2.296], [1.619, 6.545, 2.296], [-1.619, 6.545, 2.296], [3.239, 3.74, 2.296], [0.0, 3.74, 2.296], [-3.239, 5.61, 2.929], [-1.619, 8.415, 2.929], [-1.619, 2.805, 2.929], [0.0, 5.61, 2.929], [0.0, 0.0, 2.929], [1.619, 2.805, 2.929], [-3.232, 5.597, 4.914], [-1.621, 8.4, 4.897], [-1.619, 2.794, 4.908], [0.009, 5.597, 4.91], [-0.016, 0.006, 4.91], [1.624, 2.81, 4.906], [-0.003, 9.346, 5.498], [1.62, 0.935, 5.506], [1.626, 6.529, 5.545], [-1.607, 6.536, 5.526], [3.228, 3.741, 5.576], [-0.002, 3.725, 5.548], [-1.584, 6.535, 7.51], [1.63, 6.513, 7.533], [-3.224, 9.34, 7.47], [-0.016, 3.704, 7.525], [-0.021, 9.336, 7.469], [3.208, 3.745, 7.572], [-3.24, 5.608, 8.041], [4.867, 2.801, 8.074], [1.597, 2.765, 8.188], [-1.627, 8.408, 8.124], [0.014, 5.568, 8.148], [3.239, 5.605, 8.236], [-3.248, 5.703, 9.995], [1.529, 2.681, 10.157], [-4.76, 8.343, 10.02], [0.002, 5.53, 10.141], [-1.589, 8.399, 10.131], [-1.616, 2.859, 10.245], [-1.602, 6.512, 10.611], [-0.008, 9.347, 10.683], [1.58, 6.622, 10.678], [1.616, 0.838, 10.885], [3.249, 3.666, 10.587], [0.039, 3.707, 10.915], [1.136, 7.304, 12.68], [-1.431, 6.447, 12.824], [3.365, 3.333, 12.614], [0.026, 4.012, 13.312], [-2.98, 8.543, 13.1], [-0.384, 9.457, 13.173], [2.663, 5.428, 13.86], [1.927, 2.468, 14.54], [-2.371, 5.129, 14.874], [-0.141, 0.631, 14.812], [0.259, 6.18, 14.988], [-0.392, 3.381, 15.984], [-2.186, 7.95, 15.716], [0.264, 9.139, 15.776], [2.221, 4.602, 16.275], [-1.107, 5.79, 17.167], [1.033, 1.238, 17.066], [1.523, 7.096, 17.308], [3.442, 2.3, 17.095], [-3.539, 7.126, 18.202], [0.8, 4.134, 18.438], [-0.901, 8.155, 18.395], [3.72, 4.955, 18.485], [-1.694, 5.252, 19.633], [1.581, 1.501, 19.588], [4.102, 2.517, 19.616], [1.048, 6.389, 19.733], [-2.186, 7.638, 20.714], [-0.225, 3.142, 20.844], [0.545, 8.816, 20.78], [2.287, 4.135, 20.849]]}}], "notes_on_the_results": {"notes": ["at electron barriers under 0.37 eV the Fermi level is inside r²SCAN's own conduction band, whose electrons may hold the barrier up", "the search could add or remove atoms at the chemical potentials given, as if from a reservoir, and the interface energy includes what that gained; had the two crystals been their only source, with pure elements left over, the same cells would give 1.55 J/m², or less if those elements reacted in turn"]}, "run_times": ["structure search with the learned potential PET-MAD, 2 runs (151 to 208 atoms): 581 to 1,483 s each on 16 vCPUs (AMD EPYC).", "r²SCAN relaxation in our DFT code, 2 runs (151 to 208 atoms): 173 to 450 s each on 16 vCPUs (AMD EPYC, Intel Xeon).", "r²SCAN single point in our DFT code (208 atoms): 501 s on 60 vCPUs (AMD EPYC).", "r²SCAN single point in our DFT code (151 atoms): 258 s on 16 vCPUs (AMD EPYC)."]}